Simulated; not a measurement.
{"formula": "P2H4I3", "space_group": "C2/c", "property": "orbital make-up of the electronic states", "method": {"name": "r²SCAN+rVV10, with Löwdin's projections of the states", "program": "our DFT code", "known_error": "In our tests on 61 crystals, our DFT code and VASP agreed within 0.05 eV on a centre and 1 point on a share nine times in ten, but another choice of orbitals often changes a share by 10 to 60% of itself, and typically moves a centre by 0.1 eV, or by 0.3 for an early metal's d and 0.7 for a metal's p."}, "notes": ["Our DFT code projects the states on free atoms' orbitals, made orthogonal by Löwdin's method, and our own script averages over energy, so counts and shares are approximate.", "A shell's centre is the mean energy of the middle 80% of its filled states, over all its element's atoms, and its marks are the means around their 10% and 90% points. Its count includes its share of the bonds, so a formally empty shell has one too.", "Energies are from the Fermi level, and states are counted down to −12 eV, or −17 for P 3p and I 5p. A shell may have gaps between its marks, so its centre is a mean and needn't be a level. Weight in a distant band can pull a mark far out, and the centre too.", "Densities of states are of both spins, and are converged to about 5%, except beside narrow peaks and in dips. Those at the Fermi level are averaged over about 0.1 eV, so beside a steep edge they take in its tail.", "The rest of the states lies in shells that aren't named, such as most elements' outer s, or in no orbital, as between the atoms.", "These states are calculated without spin–orbit coupling, which would split I 5p."], "caution": "The crystal's structure or ground state is in some doubt; see the notes after the results.", "values": {"filled_shells": {"P 3p": {"electrons_per_atom": 3.3, "centre_eV": -4.7, "lower_mark_eV": null, "upper_mark_eV": -1.8}, "H 1s": {"electrons_per_atom": 0.9, "centre_eV": -6.41, "lower_mark_eV": -11.4, "upper_mark_eV": -3.2}, "I 5p": {"electrons_per_atom": 5.1, "centre_eV": -2.47, "lower_mark_eV": -5.2, "upper_mark_eV": -1.4}}, "states_at_the_fermi_level_per_eV_per_atom": 0.035, "mean_states_per_eV_per_atom_in_ranges_from_the_fermi_level": {"−1.5 to 0 eV": 0.23, "−0.3 to 0 eV": 0.052, "0 to 0.3 eV": 0.1, "0 to 1.5 eV": 0.074}, "shares_at_the_fermi_level_percent": {"I 5p": 56, "P 3p": 28, "the rest": 16}, "states_at_the_fermi_level_per_eV_per_atom_of_its_element": {"P 3p": 0.045, "H 1s": 0.0, "I 5p": 0.059}}, "structure": {"cell": {"a": 12.7, "b": 7.494, "c": 8.72, "beta": 91.89}, "sites": [["P", "8f", 0.1961, 0.0149, 0.1488], ["H", "8f", 0.163, 0.1309, 0.0284], ["H", "8f", 0.224, 0.1515, 0.2549], ["I", "4e", 0, 0.9464, 0.25], ["I", "8f", 0.1163, 0.4535, 0.4455]], "relaxed_in": "r²SCAN+rVV10", "starting_structure": "a calculated one from the Alexandria database"}, "ground_state": {"method": "r²SCAN+rVV10", "program": "our DFT code", "energy_above_hull_meV_per_atom": 90, "magnetic_order": "none"}, "notes_on_the_results": {"notes": ["Part of P 3p lies far down, among the s bands, which pull its lower mark down to −7.8 eV, so that isn't given as a value.", "Within 1.5 eV of the Fermi level the density of states, per eV and atom and averaged over about 0.1 eV, is highest (1.16) at the lower end of that range. Within 1.5 eV of the Fermi level it is lowest (0.000) at +1.30 eV.", "The remaining notes are on the crystal's structure and ground state.", "The ground state's bands, in r²SCAN+rVV10, touch or overlap only slightly, and that functional can close a real gap."]}, "run_times": {"this_property": ["Our DFT code, r²SCAN+rVV10 single point with density of states (18 atoms, 100 k-points, 800-point k-mesh for the density of states): 55 s on 16 vCPUs (Intel Xeon)."]}}